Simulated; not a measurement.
{"formula": "C", "space_group": "Fd-3m", "property": "a first look at the phonon spectrum and its stability", "method": {"name": "harmonic phonons in a learned potential, starting from the crystal as relaxed in r²SCAN", "program": "the learned potential PET-OMAD", "settings": {"potential": "PET-OMAD"}, "run_in": "PET-OMAD", "by_quantity": ["standard entropy: PET-OMAD, harmonic, on a structure that the potential relaxed and DFT didn't, at 298 K", "heat capacity: PET-OMAD, harmonic, at constant volume, on a structure that the potential relaxed and DFT didn't, at 298 K", "highest phonon at Γ without LO–TO splitting: PET-OMAD, harmonic, on a structure that the potential relaxed and DFT didn't"], "in_general": "The potential, and not DFT, relaxes the crystal. Force constants come from moving each atom in a supercell. A potential has no electric fields or spins, so the LO–TO splitting is missing. In PET-MAD, 14 of 217 non-magnetic crystals known at room temperature have imaginary modes, and nine in ten of the stable ones' entropies lie within 8% of measured ones (CRC Handbook; Robie and Hemingway, 1995). The potential gives the forces, and no DFT is run. Our own scripts relax the crystal, and find the force constants and frequencies at the calculated wavevectors. phonopy interpolates, and the scripts sum over its modes."}, "notes": ["Dispersion: every mode's frequency in cm⁻¹ along three lines from Γ, in the reciprocal axes of the conventional cell, up to the wave that doubles the primitive cell. A point with * is interpolated."], "values": {"has_no_imaginary_phonon_by_a_learned_potential": true, "lowest_optical_phonon_at_Γ_(negative_if_imaginary)_by_a_learned_potential_in_cm⁻¹": 1279, "highest_phonon_at_Γ_without_the_LO_shift_by_a_learned_potential_in_cm⁻¹": 1279, "lowest_phonon_among_the_waves_that_double_the_cell_(negative_if_imaginary)_by_a_learned_potential_in_cm⁻¹": 527, "most_imaginary_phonon_(negative_or_0_if_there_is_none)_by_a_learned_potential_in_cm⁻¹": 0, "top_of_the_phonon_spectrum_by_a_learned_potential_in_cm⁻¹": 1305, "mean_phonon_frequency_by_a_learned_potential_in_cm⁻¹": 948, "ratio_of_the_lowest_phonon_gap's_upper_edge_to_its_lower_(1_if_there_is_no_gap)_by_a_learned_potential": 1, "zero-point_energy_by_a_learned_potential_in_meV_per_atom": 176.2, "vibrational_entropy_at_298_K_by_a_learned_potential_in_J/(K·mol_of_atoms)": 2.6, "harmonic_heat_capacity_at_298_K_by_a_learned_potential_in_J/(K·mol_of_atoms)": 6.6}, "structure": {"origin_choice": 2, "cell": {"a": 3.56}, "sites": [["C", "8a", 0.125, 0.125, 0.125]], "relaxed_in": "r²SCAN", "starting_structure": "a measured one from the Crystallography Open Database"}, "notes_on_the_results": {"notes": ["Harmonic phonons in the learned potential PET-OMAD, which learned PBEsol, from moving each atom in a supercell at least 12 Å across. The potential itself relaxed the crystal, to 5.61 Å³ per atom, and every value here is for that structure, which DFT didn't relax.", "Stability: no mode is imaginary at the wavevectors that were calculated, and the interpolation finds none between them, though it can miss a weak instability to a uniform strain.", "At Γ the optical modes are at 1279 (×3) cm⁻¹. The whole spectrum's top is 1305 cm⁻¹.", "On the zone's boundary, where a wave doubles the cell, the lowest mode at each point is 527 cm⁻¹ at L and 757 cm⁻¹ at X. The softest moves the atoms mostly across the wavevector.", "The spectrum has no gap wider than 6 cm⁻¹.", "The mean frequency is 948 cm⁻¹. At 298 K the root-mean-square displacement along one axis is 0.044 Å.", "The zero-point energy is 176.2 meV per atom, and the vibrational free energy, with it, is 174 meV per atom at 298 K, 154 at 600 K and 88 at 1000 K. At 298 K the entropy is 2.6 and the heat capacity at constant volume 6.6 J/(K·mol of atoms), which is 26% of 3R. These leave out anharmonicity, thermal expansion and any part of the electrons or spins.", "Along (ζ, 0, 0), ζ = 0: 0 (×3), 1279 (×3); ζ = 1/4*: 279 (×2), 387, 1246 (×2), 1288; ζ = 1/2: 515 (×2), 735, 1170 (×2), 1305; ζ = 3/4*: 685 (×2), 998, 1094 (×2), 1277; ζ = 1: 757 (×2), 1053 (×2), 1182 (×2).", "Along (ζ, ζ, 0), ζ = 0: as above; ζ = 1/4: 345, 398, 531, 1231, 1233, 1275; ζ = 1/2: 594, 748, 839, 1138, 1187, 1209; ζ = 3/4: 721, 942, 985, 1032, 1072, 1211; ζ = 1: 757 (×2), 1053 (×2), 1182 (×2).", "Along (ζ, ζ, ζ), ζ = 0: as above; ζ = 1/8*: 222 (×2), 355, 1259 (×2), 1278; ζ = 1/4*: 392 (×2), 676, 1218 (×2), 1278; ζ = 3/8*: 493 (×2), 919, 1187 (×2), 1258; ζ = 1/2: 527 (×2), 1031, 1176 (×2), 1224."]}, "run_times": {"this_calculation": ["The learned potential PET-OMAD, relaxation, and finite-displacement phonons in a supercell (256 atoms, 12 displacements): 24 s on 4 vCPUs (AMD EPYC).", "phonopy, phonon spectrum and thermal properties from given force constants (2 atoms): 2 s on 4 vCPUs (Intel Xeon).", "phonopy, phonon dispersion from given force constants (2 atoms): 2 s on 4 vCPUs (Intel Xeon).", "Together these used 1.9 vCPU-minutes."]}}